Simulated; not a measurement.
{"formula": "AgV2Br6", "space_group": "P-31m", "property": "orbital make-up of the electronic states", "method": {"name": "r²SCAN+U+rVV10 (U = 1 eV on V), with Löwdin's projections of the states", "program": "our DFT code", "known_error": "In our tests on eleven compounds of Cr to Ni, VASP's U, which acts on other orbitals than our DFT code's, gave the d states 1 to 9 points more of the valence edge, in one made the lowest empty state another band's, and moved the d states' centre up by up to 0.4 eV and the anion's p down by up to 0.6 in the five where those were compared, while another choice of orbitals often changes a share by 10 to 60% of itself."}, "notes": ["Our DFT code projects the states on free atoms' orbitals, made orthogonal by Löwdin's method, and our own script averages over energy, so counts and shares are approximate.", "A shell's centre is the mean energy of the middle 80% of its filled states, over all its element's atoms, and its marks are the means around their 10% and 90% points. Its count includes its share of the bonds, so a formally empty shell has one too.", "Energies are from the Fermi level, and states are counted down to −12 eV, or −17 for V 3d and Br 4p. A shell may have gaps between its marks, so its centre is a mean and needn't be a level. Weight in a distant band can pull a mark far out, and the centre too.", "The U lowers the filled states of the shell that it acts on and raises the empty ones, so these figures depend on its size.", "Densities of states are of both spins, and are converged to about 5%, except beside narrow peaks and in dips. Those at the Fermi level are averaged over about 0.1 eV, so beside a steep edge they take in its tail.", "The rest of the states lies in shells that aren't named, such as most elements' outer s, or in no orbital, as between the atoms. Most metals' empty p shells aren't projected on, so their neighbours' counts and shares take in part of that weight.", "These states are calculated without spin–orbit coupling, which would split Br 4p.", "The remaining notes are on the crystal's structure and ground state.", "r²SCAN+U+rVV10 can choose the wrong magnetic order, or give one to a crystal that really has none."], "caution": "The crystal's structure or ground state is in some doubt; see the notes after the results.", "values": {"filled_shells": {"Ag 4d": {"electrons_per_atom": 9.9, "centre_eV": -2.91, "lower_mark_eV": -4.3, "upper_mark_eV": -1.5}, "V 3d": {"electrons_per_atom": 3.6, "centre_eV": -1.7, "lower_mark_eV": -4.2, "upper_mark_eV": -0.3}, "Br 4p": {"electrons_per_atom": 5.4, "centre_eV": -3.18, "lower_mark_eV": -4.8, "upper_mark_eV": -1.4}}, "states_at_the_fermi_level_per_eV_per_atom": 0.42, "mean_states_per_eV_per_atom_in_ranges_from_the_fermi_level": {"−1.5 to 0 eV": 0.62, "−0.3 to 0 eV": 0.35, "0 to 0.3 eV": 0.36, "0 to 1.5 eV": 0.073}, "shares_at_the_fermi_level_percent": {"V 3d": 79, "Br 4p": 18, "Ag 4d": 1, "the rest": 2}, "states_at_the_fermi_level_per_eV_per_atom_of_its_element": {"Ag 4d": 0.054, "V 3d": 1.49, "Br 4p": 0.11}}, "structure": {"cell": {"a": 6.578, "c": 6.186}, "sites": [["Ag", "1a", 0, 0, 0], ["V", "2d", "1/3", "2/3", 0.5], ["Br", "6k", 0.3563, 0, 0.2612]], "relaxed_in": "r²SCAN+U+rVV10 (U = 1 eV on V)", "starting_structure": "a calculated one from the Alexandria database"}, "ground_state": {"method": "r²SCAN+U+rVV10", "program": "our DFT code", "energy_above_hull_meV_per_atom": 27, "magnetic_order": "ferromagnetic"}, "notes_on_the_results": {"notes": ["Within 1.5 eV of the Fermi level the density of states, per eV and atom and averaged over about 0.1 eV, is highest (1.13) at the lower end of that range. Within 1.5 eV of the Fermi level it is lowest (0.000) at +1.15 eV.", "The remaining notes are on the crystal's structure and ground state.", "In its magnetic order, a distortion strains the crystal by up to 0.4% and shifts atoms by up to 0.02 Å, which is averaged out in the structure that is given.", "The electrons with a U may settle in several states, and this is the lowest that a search found in this cell.", "The crystal comes out as a metal with its U, which suits insulators: a U favours moments, and an order of charges or orbitals that would open a gap can be missed."]}, "run_times": {"this_property": ["Our DFT code, r²SCAN+U+rVV10 single point with density of states (9 atoms, 6×6×6 k-mesh, 1,584-point k-mesh for the density of states, spin-polarised): 2.0 min on 16 vCPUs (Intel Xeon)."]}}